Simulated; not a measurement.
{"formula": "Rb2Al2Si3O10", "space_group": "Fdd2", "property": "vacancy", "of": {"defect": "O vacancy", "charge": 0}, "method": {"name": "r²SCAN supercell, relaxed in a fixed cell", "program": "dft", "known_error": "In 25 pure metals the vacancy's energy was 0.3 eV from the measured one on average and up to 1.1 eV off, and O's in twelve oxides 0.8 eV and up to 1.9; no alloy or metallic compound was checked, and of magnetic compounds only two oxides, whose O vacancies were 0.3 and 0.9 eV too high."}, "notes": ["Only the neutral defect was calculated, though in a crystal with a gap a charged one may cost less.", "An element's sites are numbered in the order in which the structure lists them.", "The remaining notes are on the crystal's structure and ground state.", "The gap in r²SCAN is typically 20 to 30% too narrow, by our tests."], "values": {"formation_energy_with_its_atom_put_in_its_element_eV": null, "element_as": null, "change_of_net_moment_muB": null}, "structure": {"cell": {"a": 17.266, "b": 18.605, "c": 6.522}, "sites": [["Rb", "16b", 0.0464, 0.187, 0], ["Al", "16b", 0.04, 0.0933, 0.4887], ["Si", "8a", 0, 0, 0.8714], ["Si", "16b", 0.1022, 0.4668, 0.7471], ["O", "16b", 0.0452, 0.0595, 0.7384], ["O", "16b", 0.0548, 0.4175, 0.9058], ["O", "16b", 0.0599, 0.1861, 0.4813], ["O", "16b", 0.0633, 0.459, 0.5171], ["O", "16b", 0.1033, 0.0501, 0.317]], "relaxed_in": "r²SCAN", "starting_structure": "a calculated one from the Materials Project"}, "ground_state": {"method": "r²SCAN", "program": "dft", "energy_above_hull_meV_per_atom": 14, "magnetic_order": "none"}, "notes_on_the_results": {"notes": ["Its energy isn't settled. Of the 71 atoms over 5.0 Å away, it moves 14 by more than the 0.5 Å that is allowed. The largest such move is O's 0.86 Å, so the supercell may be too small for it, or the crystal unstable. The crystal itself has a lower form, into which the defect lets it relax. With the atom put back, the supercell of 102 atoms relaxes to 4 meV per atom under the crystal, or 0.42 eV in all. There O has moved furthest, by 0.83 Å, and to within 0.1 Å the space group is C2. In a supercell of 102 atoms that repeats every 12.7 Å, the calculation gave 5.79 eV for the vacancy on O2, against O₂ molecules. The vacancy is set against the supercell relaxed without it, which lies 0.42 eV under the undistorted crystal. A lone vacancy's energy in this crystal may be very different, so nothing here counts as a value. A learned potential (PET-OMat) gave DFT its first guess."]}, "run_times": {"this_property": ["The learned potential PET-OMat, relaxations of a supercell with a vacancy (101 atoms, 5 defect positions): 5.5 min on 16 vCPUs (AMD EPYC).", "r²SCAN relaxation in a fixed cell, 10 runs (4 k-points): from 29 s (101 atoms, 6 steps) to 57 s (101 atoms, 11 steps) on 16 vCPUs (AMD EPYC), summing to 7.5 min.", "r²SCAN single point, 27 runs: from 14 s (101 atoms, 4 k-points) to 62 s (101 atoms, 16 k-points) on 16 vCPUs, summing to 14 min.", "r²SCAN single point (34 atoms, 12 k-points): 12 s on 4 vCPUs (AMD EPYC).", "Together these used 7.1 vCPU-hours.", "Its runs, timed or not, include those on the perfect crystal, but not any shared ones behind its element's energy."]}}